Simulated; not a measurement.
{"formula": "Ba2InSnO6", "space_group": "Fm-3m", "property": "magnetic moments under pressure", "method": {"name": "r²SCAN, from cells of slightly less and more volume with the shape and atoms relaxed, at 0 K", "program": "dft", "known_error": "In our tests of r²SCAN on three strongly magnetic metals, the net moment's fall with pressure was within 12% of the measured one in two of them, but three times too small in YFe₂, and in 29 crystals whose d ln m/d ln V was 1 or more, another meta-GGA found no magnetic order in half, and typically differed by a factor of two in the rest."}, "notes": ["The values leave out spin–orbit coupling.", "The remaining notes are on the crystal's structure and ground state.", "r²SCAN can give a metal moments that are too large, or that the real one lacks, and can choose the wrong order."], "caution": "The crystal's structure or ground state is in some doubt; see the notes after the results.", "structure": {"cell": {"a": 8.389}, "sites": [["Ba", "8c", 0.25, 0.25, 0.25], ["In", "4a", 0, 0, 0], ["Sn", "4b", 0.5, 0.5, 0.5], ["O", "24e", 0.2554, 0, 0]], "relaxed_in": "r²SCAN", "starting_structure": "a calculated one from the Alexandria database"}, "values": {"log_moment_slope_with_log_volume": 0.1, "hydrostatic_bulk_modulus_GPa": 128}, "ground_state": {"method": "r²SCAN", "program": "dft", "energy_above_hull_meV_per_atom": 64, "magnetic_order": "ferromagnetic"}, "notes_on_the_results": {"notes": ["With 2% less and more volume (steps of 0.02 in ln V), and the shape and atoms relaxed, in the same magnetic order, the pressure changes by +2.65 and −2.49 GPa, which is a bulk modulus of 128 GPa.", "The integral of the spin density's size, which is 0.12 μB per atom, changes by −0.13% when squeezed and by +0.28% when stretched, so d ln m/d ln V is 0.10. The net moment doesn't change.", "The remaining notes are on the crystal's structure and ground state.", "The crystal's carriers and moments are those of holes in its anions' p bands. A functional without exact exchange spreads such holes too far, and so can a hybrid on the same symmetric structure. A real crystal would probably trap them, on single anions or in bonds between two, and not be a magnetic metal."]}, "run_times": {"this_property": ["r²SCAN relaxation in a fixed cell, 3 runs (10 atoms, 9×9×9 k-mesh, spin-polarised): from 7 s (1 step) to 12 s (3 steps) on 16 vCPUs (AMD EPYC), summing to 30 s."]}}